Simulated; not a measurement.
{"material": "amorphous Al₂Mg₂O₅ on InSb", "family": "amorphous insulators on silicon, germanium and other cubic channels", "design": {"channel": "InSb", "host": "Mg", "guest": "Al", "share": 0.5, "nitrogen": 0}, "what": "one cell of amorphous Al₂Mg₂O₅", "formula": "Al28Mg28O70", "method": "Quenched from the melt with the learned potential PET-MAD, which also gave the vibrations, and relaxed with its cell in r²SCAN (our DFT code). The gap with vibrations is from one snapshot, so its difference from the gap at rest is noisy. A gap is at Γ. It passes over one filled level for every 20 anions, and up to as many empty ones that are spread over fewer than ten atoms. The optical permittivity is from r²SCAN in VASP.", "check_against_measurements": {"summary": "This method failed its check, against internal photoemission from one group on 12 channels and photoemission from seven groups on silicon. Between channels, a change in the insulator's conduction edge over the channel's valence edge was 0.68 eV off (root mean square), where 0.5 was allowed and predicting no change gives 0.70. A change of insulator was 0.69 eV off for electrons, against 0.64, and 0.87 for holes, against 0.92. Without silica, both were about twice as far off as predicting no change. Against internal photoemission, the conduction edges of insulators other than silica lay 0.5 eV too low on silicon, on average, and 0.5 eV too high on germanium. Barriers for holes were 0.7 eV too high on average, and Al₂O₃'s and HfO₂'s on silicon 0.9 to 2.3 eV too high. Nine of the alloy channels weren't compared, SiGe among them. The channel's gap, which the barrier for electrons subtracts, is unchecked, as are the density, the permittivity and the bonds.", "properties": {}}, "caveats": ["By our own rule, a cell is partly crystallised if its cations' strongest Bragg peak is over half a perfect crystal's. Glassy ones have 0.15 to 0.4 of it, and some lie between.", "The hybrid's gaps of these glasses can miss those of real films by about 2 eV either way. Silica's is 9.9 eV against a measured 8.9 (Afanas'ev and Stesmans, 2000)."], "quench_ps": 14.4, "partly_crystallised": false, "density_g_cm3": 2.829, "optical_permittivity_zz": 2.67, "gap_ev": {"r2scan": 4.083, "hse06": 5.125, "dielectric_dependent_pbe0": 7.093, "dielectric_dependent_pbe0_with_vibrations": 6.702}, "cations": {"Al": {"anions_around": 4.25, "median_bond_angstrom": 1.781}, "Mg": {"anions_around": 4.643, "median_bond_angstrom": 2.037}}, "largest_force_left_ev_angstrom": 0.04, "structure_from_learned_potential": {"lattice_angstrom": [[11.455, 0.0, 0.0], [0.0, 11.455, 0.0], [0.0, 0.0, 11.455]], "sites_fractional": [["Al", 0.8683, 0.1622, 0.6721], ["Mg", 0.1763, 0.0342, 0.7432], ["Mg", 0.6568, 0.1487, 0.4513], ["O", 0.1651, 0.6485, 0.7607], ["O", 0.4704, 0.3789, 0.2398], ["O", 0.4592, 0.8777, 0.5366], ["Al", 0.3063, 0.9116, 0.5722], ["O", 0.8515, 0.6892, 0.4006], ["O", 0.0807, 0.7998, 0.3588], ["O", 0.0601, 0.84, 0.8047], ["Mg", 0.5937, 0.8015, 0.9568], ["Mg", 0.5893, 0.2364, 0.6622], ["O", 0.202, 0.1632, 0.6002], ["O", 0.3377, 0.9511, 0.7326], ["Al", 0.6374, 0.5292, 0.8799], ["Mg", 0.3394, 0.1399, 0.4675], ["Al", 0.9242, 0.231, 0.3904], ["O", 0.0404, 0.6978, 0.5729], ["Mg", 0.425, 0.7063, 0.5072], ["O", 0.3971, 0.6268, 0.1287], ["Mg", 0.8504, 0.6315, 0.8052], ["Mg", 0.4122, 0.0561, 0.8737], ["O", 0.6961, 0.297, 0.1929], ["Al", 0.8982, 0.7513, 0.5386], ["O", 0.8765, 0.4802, 0.1246], ["O", 0.9425, 0.8966, 0.006], ["O", 0.1406, 0.2437, 0.0706], ["O", 0.7774, 0.465, 0.8746], ["Mg", 0.0778, 0.8398, 0.0903], ["O", 0.3556, 0.8376, 0.1763], ["O", 0.0348, 0.0703, 0.3794], ["Al", 0.9798, 0.5769, 0.0647], ["O", 0.9525, 0.0288, 0.7019], ["Mg", 0.0216, 0.0139, 0.5421], ["O", 0.6745, 0.5542, 0.549], ["Mg", 0.8002, 0.9425, 0.6589], ["O", 0.5285, 0.1875, 0.8166], ["O", 0.0919, 0.4714, 0.0503], ["O", 0.1486, 0.9263, 0.6086], ["O", 0.0855, 0.3033, 0.4061], ["O", 0.4402, 0.5312, 0.5257], ["Al", 0.9784, 0.6926, 0.3064], ["Mg", 0.8585, 0.4748, 0.2947], ["O", 0.3087, 0.7078, 0.3652], ["Mg", 0.5152, 0.9114, 0.3644], ["Mg", 0.385, 0.7752, 0.7579], ["Al", 0.2392, 0.2723, 0.7114], ["Al", 0.5614, 0.9811, 0.584], ["O", 0.8568, 0.3707, 0.4284], ["Al", 0.8288, 0.9122, 0.1057], ["Al", 0.2134, 0.3861, 0.0763], ["Mg", 0.3582, 0.0311, 0.168], ["O", 0.619, 0.3154, 0.4409], ["O", 0.3004, 0.9748, 0.4267], ["Mg", 0.2423, 0.8625, 0.3109], ["Mg", 0.6516, 0.055, 0.8363], ["O", 0.8506, 0.2515, 0.0386], ["O", 0.3412, 0.3886, 0.9956], ["Al", 0.1367, 0.4424, 0.3617], ["O", 0.1998, 0.5021, 0.4942], ["O", 0.6774, 0.6788, 0.8618], ["Al", 0.4144, 0.7084, 0.2559], ["Al", 0.8058, 0.1903, 0.1851], ["O", 0.429, 0.7657, 0.9228], ["O", 0.8912, 0.9016, 0.2481], ["O", 0.7978, 0.14, 0.3505], ["Al", 0.0273, 0.9392, 0.3055], ["Al", 0.1008, 0.7081, 0.8837], ["O", 0.8924, 0.9041, 0.5059], ["Al", 0.9618, 0.955, 0.8589], ["Al", 0.3394, 0.7472, 0.0431], ["O", 0.3581, 0.3597, 0.6827], ["O", 0.5019, 0.1221, 0.5526], ["O", 0.8979, 0.2615, 0.7823], ["Mg", 0.9038, 0.1616, 0.9156], ["Mg", 0.1246, 0.1592, 0.2491], ["O", 0.9159, 0.5133, 0.6964], ["Mg", 0.4538, 0.471, 0.0958], ["O", 0.954, 0.1928, 0.5474], ["Al", 0.6131, 0.3718, 0.2955], ["Al", 0.1882, 0.1384, 0.9672], ["O", 0.3047, 0.0526, 0.0101], ["Mg", 0.0778, 0.5285, 0.6592], ["Mg", 0.744, 0.3918, 0.0475], ["O", 0.6285, 0.9256, 0.7128], ["O", 0.6896, 0.846, 0.0931], ["Al", 0.7276, 0.4103, 0.5051], ["O", 0.031, 0.5484, 0.3321], ["Al", 0.8345, 0.3973, 0.749], ["Al", 0.5452, 0.5457, 0.6357], ["O", 0.69, 0.5024, 0.3138], ["Al", 0.3456, 0.3108, 0.2914], ["O", 0.7568, 0.0528, 0.1264], ["Al", 0.0903, 0.263, 0.5529], ["O", 0.5471, 0.4702, 0.7695], ["O", 0.5915, 0.4649, 0.0074], ["O", 0.7292, 0.1131, 0.6308], ["O", 0.5213, 0.0087, 0.2218], ["Al", 0.6153, 0.987, 0.1058], ["O", 0.3011, 0.1662, 0.2676], ["O", 0.9911, 0.7006, 0.1559], ["Mg", 0.4457, 0.3469, 0.8525], ["O", 0.3372, 0.3122, 0.4437], ["O", 0.8182, 0.7602, 0.6712], ["O", 0.1189, 0.3584, 0.6682], ["O", 0.2288, 0.4028, 0.2375], ["Mg", 0.1759, 0.6738, 0.4624], ["O", 0.9705, 0.6437, 0.9267], ["O", 0.5081, 0.6909, 0.6694], ["O", 0.0636, 0.0716, 0.9004], ["Al", 0.1319, 0.7804, 0.6703], ["O", 0.1913, 0.7486, 0.0006], ["O", 0.5571, 0.9846, 0.9624], ["Al", 0.3338, 0.4281, 0.542], ["O", 0.1371, 0.9614, 0.2001], ["Mg", 0.984, 0.3378, 0.096], ["O", 0.2759, 0.7554, 0.5976], ["O", 0.2531, 0.1838, 0.8319], ["Mg", 0.6769, 0.6445, 0.3947], ["O", 0.6495, 0.9699, 0.4532], ["Mg", 0.7988, 0.9688, 0.3775], ["Mg", 0.6537, 0.7569, 0.711], ["O", 0.7295, 0.3465, 0.647], ["O", 0.5368, 0.7359, 0.3456], ["O", 0.8156, 0.021, 0.8646], ["O", 0.9549, 0.2402, 0.2349]]}, "structure_after_r2scan": {"lattice_angstrom": [[11.524, 0.167, -0.006], [0.167, 11.409, -0.01], [-0.006, -0.01, 11.412]], "sites_fractional": [["Al", 0.8703, 0.1644, 0.6697], ["Mg", 0.174, 0.0374, 0.7425], ["Mg", 0.6585, 0.1457, 0.4511], ["O", 0.1651, 0.6435, 0.7613], ["O", 0.4717, 0.3791, 0.2422], ["O", 0.456, 0.8789, 0.5288], ["Al", 0.3032, 0.9123, 0.5725], ["O", 0.8517, 0.6945, 0.403], ["O", 0.0807, 0.7979, 0.3576], ["O", 0.0593, 0.836, 0.8065], ["Mg", 0.592, 0.8032, 0.9581], ["Mg", 0.5913, 0.2375, 0.6571], ["O", 0.2041, 0.1639, 0.6006], ["O", 0.3386, 0.9537, 0.7305], ["Al", 0.6355, 0.5333, 0.8826], ["Mg", 0.3391, 0.1392, 0.4671], ["Al", 0.9246, 0.2216, 0.3898], ["O", 0.0423, 0.6983, 0.5735], ["Mg", 0.4257, 0.7063, 0.5068], ["O", 0.3954, 0.626, 0.1291], ["Mg", 0.8492, 0.6331, 0.8085], ["Mg", 0.4103, 0.0585, 0.8695], ["O", 0.6969, 0.3001, 0.1924], ["Al", 0.8998, 0.7536, 0.5417], ["O", 0.8765, 0.4806, 0.1252], ["O", 0.9422, 0.8968, 0.005], ["O", 0.1426, 0.2412, 0.0738], ["O", 0.7751, 0.4661, 0.875], ["Mg", 0.0761, 0.8378, 0.0911], ["O", 0.3566, 0.8388, 0.1778], ["O", 0.0302, 0.0708, 0.3782], ["Al", 0.9792, 0.5754, 0.0664], ["O", 0.9557, 0.0305, 0.7041], ["Mg", 0.0214, 0.0127, 0.5425], ["O", 0.6738, 0.5584, 0.552], ["Mg", 0.8007, 0.9468, 0.6638], ["O", 0.5274, 0.1897, 0.8122], ["O", 0.0909, 0.4676, 0.0494], ["O", 0.1474, 0.9249, 0.6128], ["O", 0.0908, 0.2996, 0.4023], ["O", 0.4394, 0.5306, 0.5314], ["Al", 0.9777, 0.6913, 0.3079], ["Mg", 0.8627, 0.4655, 0.296], ["O", 0.311, 0.7094, 0.367], ["Mg", 0.5209, 0.9068, 0.3584], ["Mg", 0.3868, 0.7782, 0.7591], ["Al", 0.2369, 0.2735, 0.712], ["Al", 0.557, 0.9784, 0.5795], ["O", 0.8583, 0.3636, 0.4312], ["Al", 0.8288, 0.9118, 0.1041], ["Al", 0.2142, 0.3826, 0.0767], ["Mg", 0.361, 0.0297, 0.1649], ["O", 0.6197, 0.3136, 0.4431], ["O", 0.2884, 0.9781, 0.4297], ["Mg", 0.2416, 0.8647, 0.3118], ["Mg", 0.6491, 0.0565, 0.8348], ["O", 0.8506, 0.2518, 0.0376], ["O", 0.3425, 0.3849, 0.9965], ["Al", 0.1376, 0.4403, 0.3612], ["O", 0.2011, 0.5026, 0.4909], ["O", 0.6763, 0.6819, 0.8608], ["Al", 0.4145, 0.7066, 0.2565], ["Al", 0.806, 0.1904, 0.1834], ["O", 0.429, 0.7681, 0.9249], ["O", 0.8917, 0.9017, 0.2465], ["O", 0.7974, 0.136, 0.3482], ["Al", 0.0259, 0.9392, 0.3038], ["Al", 0.1011, 0.7032, 0.8854], ["O", 0.8934, 0.9064, 0.5086], ["Al", 0.9629, 0.9544, 0.8581], ["Al", 0.3388, 0.748, 0.0438], ["O", 0.3536, 0.3609, 0.6856], ["O", 0.5025, 0.122, 0.5494], ["O", 0.8968, 0.2633, 0.7804], ["Mg", 0.9002, 0.1613, 0.9126], ["Mg", 0.1273, 0.1588, 0.2522], ["O", 0.9126, 0.5158, 0.6964], ["Mg", 0.4528, 0.4686, 0.0955], ["O", 0.9587, 0.191, 0.5475], ["Al", 0.6137, 0.3716, 0.2982], ["Al", 0.186, 0.135, 0.9681], ["O", 0.3054, 0.0491, 0.0076], ["Mg", 0.0737, 0.5303, 0.6602], ["Mg", 0.7454, 0.396, 0.0483], ["O", 0.6267, 0.9289, 0.709], ["O", 0.6916, 0.8473, 0.0916], ["Al", 0.727, 0.4123, 0.5014], ["O", 0.0262, 0.5432, 0.3314], ["Al", 0.832, 0.4004, 0.7469], ["Al", 0.5458, 0.5483, 0.6383], ["O", 0.695, 0.4966, 0.3269], ["Al", 0.3489, 0.3099, 0.2922], ["O", 0.7558, 0.0547, 0.1224], ["Al", 0.0908, 0.2634, 0.5505], ["O", 0.5435, 0.4756, 0.7741], ["O", 0.5939, 0.4751, 0.014], ["O", 0.7338, 0.1164, 0.6259], ["O", 0.5228, 0.0087, 0.2198], ["Al", 0.617, 0.9899, 0.1033], ["O", 0.3052, 0.1655, 0.2675], ["O", 0.9913, 0.6993, 0.1569], ["Mg", 0.4427, 0.3503, 0.8472], ["O", 0.3409, 0.312, 0.4447], ["O", 0.8197, 0.7639, 0.6741], ["O", 0.1165, 0.3603, 0.6654], ["O", 0.2311, 0.4025, 0.2372], ["Mg", 0.1795, 0.6751, 0.4637], ["O", 0.9712, 0.6418, 0.9277], ["O", 0.5096, 0.696, 0.6688], ["O", 0.0623, 0.0702, 0.9032], ["Al", 0.1331, 0.7782, 0.6727], ["O", 0.1914, 0.7458, 0.0019], ["O", 0.5565, 0.9873, 0.9607], ["Al", 0.3343, 0.4287, 0.5432], ["O", 0.1347, 0.9612, 0.1991], ["Mg", 0.9844, 0.3348, 0.0937], ["O", 0.2779, 0.7548, 0.6006], ["O", 0.2473, 0.1834, 0.8325], ["Mg", 0.681, 0.646, 0.3974], ["O", 0.6499, 0.9645, 0.4515], ["Mg", 0.7993, 0.9644, 0.378], ["Mg", 0.6553, 0.7585, 0.7077], ["O", 0.7265, 0.3511, 0.6465], ["O", 0.5381, 0.7314, 0.3433], ["O", 0.8138, 0.02, 0.8594], ["O", 0.9524, 0.2396, 0.2343]]}, "run_times": ["r²SCAN and HSE06 on the channel's crystal in our DFT code (8 atoms): 59 s on 16 vCPUs (AMD EPYC).", "melt, quench and vibrations of the glass with PET-MAD, 6 runs (126 atoms): 1,269 to 2,663 s each on 4 vCPUs (AMD EPYC, Intel Xeon).", "r²SCAN relaxation of the glass in our DFT code, 6 runs (126 atoms): 90 to 244 s each on 16 vCPUs (AMD EPYC, Intel Xeon).", "levels of the glass in our DFT code, once with HSE06 and twice with dielectric-dependent PBE0, 6 runs (126 atoms): 185 to 324 s each on 16 vCPUs (AMD EPYC).", "melt and quench of the insulator on the channel with PET-MAD, 10 runs (325 atoms): 1,461 to 1,950 s each on 16 vCPUs (AMD EPYC, Intel Xeon).", "r²SCAN relaxation of the stack in our DFT code, 10 runs (325 atoms): 533 to 890 s each on 16 vCPUs (AMD EPYC, Intel Xeon)."]}